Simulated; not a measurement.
{"formula": "Ag(BF4)2", "space_group": "C2/m", "property": "effective masses", "method": {"name": "r²SCAN+rVV10 without spin–orbit coupling or phonons, as the bare bands' conductivity masses, averaged over each edge's carriers at 300 K", "program": "The DFT code and BoltzTraP2 26.3.1"}, "notes": ["A carrier's mass is the harmonic mean over directions.", "The distance to the next band is the least at one k-point, among the states within 0.1 eV of the edge.", "The moments are held in their order, which a real crystal may have lost at 300 K. Another order, even of nearly the same energy, can halve or double a heavy mass.", "Values are capped at 50 mₑ. A heavier mass is only rough, and the interpolation's noise can make it far too light.", "The remaining notes are on the crystal's structure and ground state.", "Without a U, the gap in r²SCAN+rVV10 of a compound with moments on an open d shell can be several times too narrow.", "r²SCAN+rVV10 can choose the wrong magnetic order, or give one to a crystal that really has none."], "caution": "Some of these results are doubtful; see the notes after them.", "structure": {"cell": {"a": 9.684, "b": 5.398, "c": 5.094, "beta": 109.8}, "sites": [["Ag", "2a", 0, 0, 0], ["B", "4i", 0.2007, 0, 0.6811], ["F", "4i", 0.1706, 0, 0.379], ["F", "4i", 0.3496, 0, 0.7976], ["F", "8j", 0.1333, 0.2069, 0.7497]], "relaxed_in": "r²SCAN+rVV10", "starting_structure": "a calculated one from the Alexandria database"}, "values": {"electron_mass_mₑ": 40, "electron_masses_by_direction_mₑ": {"at 7° from a": 25, "along b": "over 50", "at 7° from the normal to the ab plane": "over 50"}, "electron_density_of_states_mass_mₑ": 15, "effective_density_of_conduction_states_at_300_K_per_cm3": 1.5e+21, "distance_to_the_next_conduction_band_of_its_spin_eV": "over 5", "hole_mass_mₑ": "over 50", "hole_masses_by_direction_mₑ": {"along b": 42, "at 16° from [10−1]": "over 50", "at 20° from [101]": "over 50"}, "hole_density_of_states_mass_mₑ": 21, "effective_density_of_valence_states_at_300_K_per_cm3": 2.5e+21, "distance_to_the_next_valence_band_of_its_spin_eV": 0.25}, "ground_state": {"method": "r²SCAN+rVV10", "program": "dft", "energy_above_hull_meV_per_atom": 27, "magnetic_order": "antiferromagnetic"}, "notes_on_the_results": {"notes": ["Electrons: 25.3 mₑ at 7° from a, 54 along b and 60 at 7° from the normal to the ab plane, with a harmonic mean of 40.3. Their density-of-states mass, with all bands and valleys, is 15.2 mₑ. At the edge's own wavevector, the next band of its spin lies 6.89 eV higher. Among the states within 0.1 eV of the edge, that vertical distance falls to about 5.56 eV.", "Holes: 41.8 mₑ along b, 78 at 16° from [10−1] and 220 at 20° from [101], with a harmonic mean of 73. Their density-of-states mass, with all bands and valleys, is 21.2 mₑ. At the edge's own wavevector, the next band of its spin lies 0.30 eV lower. Among the states within 0.1 eV of the edge, that vertical distance falls to about 0.25 eV.", "The gap of these bands, 0.95 eV, is well under HSE06's, 2.74, so their edges may be other states than the real ones, or have other shapes.", "The magnetic cell is twice as large as the crystal's primitive cell. That folds the bands, so the next band can be the same one, brought from another wavevector."], "on_the_method": {"known_error": "We have no test on magnets or on bands as narrow as its electrons' and holes', whose masses depend strongly on the functional, and whose real carriers often hop as small polarons."}}, "run_times": {"this_property": ["r²SCAN+rVV10 single point with band energies, 4 runs (22 atoms, 162 k-points, spin-polarised): from 15 s (bands at 59 k-points) to 59 s (bands at 320 k-points) on 16 vCPUs (AMD EPYC), summing to 2.2 min.", "BoltzTraP2, band interpolation and Boltzmann transport (22 atoms, 8 bands, 80 irreducible k-points): 5 s on 4 vCPUs (AMD EPYC).", "Together these used 35 vCPU-minutes."]}}